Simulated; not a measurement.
{"formula": "Co3O4", "space_group": "Fd-3m", "property": "relaxed structure and formation energy", "method": {"name": "r²SCAN+U (U = 2.3 eV on Co)", "program": "dft", "known_error": "On oxides and halides with a U in our tests, it missed measured formation enthalpies by 0.03 eV per atom and volumes by 1% on average. Its competing phases and elements may have used any of our builds. Put on one zero, their energies agreed within 0.13 meV per atom in nine of ten, but about one magnetic run in fifty ended in another state."}, "notes": ["The hull is built from a list of measured and predicted phases of these elements, in the same method. Most of those were relaxed by a learned potential and then loosely by DFT, which in a few left the potential's cell as it was.", "The energies of the metals with a U, and of O₂, F₂ and Cl₂, each have a shift that is fitted to measured formation enthalpies.", "A label such as Co1 counts that element's sites, in the structure's order.", "The formation energy is relative to Co's fitted energy and O₂'s fitted energy.", "Its gap is called direct or indirect in the zone of the magnetic cell, which is twice as large as the crystal's primitive cell and folds its bands.", "In our tests on oxides, the gap in r²SCAN with a U missed measured ones by 0.5 eV on average, and was about as often too wide as too narrow.", "r²SCAN+U can choose the wrong magnetic order, or give one to a crystal that really has none."], "caution": "Some of these results are doubtful; see the notes after them.", "values": {"formation_energy_eV_per_atom": -1.309, "energy_above_hull_meV_per_atom": 0, "band_gap_eV": 2.38, "gap_is_direct": false, "least_direct_gap_eV": 2.48, "density_g_per_cm3": 6.05, "volume_Å3_per_atom": 9.44, "magnetic_order": "antiferromagnetic", "kind_of_order_is_decided_in_this_method": true, "net_moment_μB_per_formula_unit": 0.0, "dimensions_of_bonding": 3, "is_polar": false, "nearest_neighbours_Å": {"Co–O": 1.92}, "neighbours": {"Co1": "4 O at 1.95 Å [CoO₄ tetrahedron]", "Co2": "6 O at 1.92 Å [CoO₆ octahedron, angles 83 to 97°]", "O": "4 Co (3 at 1.92 and 1 at 1.95 Å)"}, "shortest_distances_of_other_pairs_Å": {"Co–Co": 2.86}, "lowest_mixture_of_other_formulas": [{"formula": "Co2O3", "space_group": "R-3c", "share_of_atoms": 0.714, "formation_energy_eV_per_atom": -1.177, "structure_is_by_analogy": true}, {"formula": "CoO", "space_group": "P6_3mc", "share_of_atoms": 0.286, "formation_energy_eV_per_atom": -1.233, "structure_is_from": "the Materials Project"}], "energy_above_that_mixture_meV_per_atom": -116}, "measured": ["Measured at 301 K: a = 8.082 Å (Physics and Chemistry of Minerals 17, 168, 1990; COD 9005887). The relaxed volume is 0.1% larger. In the measured cell, the relaxed fractional coordinates put every atom within 0.02 Å of its measured place.", "The measured enthalpy of formation is about −1.347 eV per atom, taken here to be of the form with space group Fd-3m (quoted by de Rojas et al., ACS Applied Materials & Interfaces, 2021).", "The measured magnetic order is antiferromagnetic, at low temperature (quoted by Kuklin et al., Molecules, 2022).", "The measured ordered moment of its Co atoms is 3.26 μB, for Co²⁺ on the tetrahedral site, at 4.2 K, by neutron diffraction (quoted by Roy et al., arXiv:1308.5238, 2013).", "The measured Néel temperature is 30 K (quoted by Kuklin et al., Molecules, 2022).", "The measured Weiss temperature is −110 K (quoted by Melot et al., arXiv:0811.1386, 2008).", "The measured bulk modulus is 190.5 GPa, corrected for a porosity of 6.2%, at room temperature, by resonant ultrasound spectroscopy, on a polycrystal (quoted by Meena et al., Indian Journal of Pure & Applied Physics, 2018).", "The measured isotropic shear modulus is 83.7 GPa, corrected for a porosity of 6.2%, at room temperature, by resonant ultrasound spectroscopy, on a polycrystal (quoted by Meena et al., Indian Journal of Pure & Applied Physics, 2018). In a magnet, the spins and their domains can soften a measured modulus.", "The measured isotropic Young's modulus is 219 GPa, corrected for a porosity of 6.2%, at room temperature, by resonant ultrasound spectroscopy, on a polycrystal (quoted by Meena et al., Indian Journal of Pure & Applied Physics, 2018). In a magnet, the spins and their domains can soften a measured modulus.", "The measured isotropic Poisson's ratio is 0.308, corrected for a porosity of 6.2%, at room temperature, by resonant ultrasound spectroscopy, on a polycrystal (quoted by Meena et al., Indian Journal of Pure & Applied Physics, 2018).", "The measured heat capacity is 17.63 J/(K·mol of atoms), at 298 K (assessed by Robie and Hemingway, U.S. Geological Survey Bulletin 2131, 1995).", "The measured standard entropy is 15.61 J/(K·mol of atoms), at 298 K (assessed by Robie and Hemingway, U.S. Geological Survey Bulletin 2131, 1995).", "The measured highest Raman-active phonon that isn't an LO mode is about 690 cm⁻¹, at room temperature, by Raman scattering, on a polycrystal (Meena et al., Indian Journal of Pure & Applied Physics, 2018).", "A measured enthalpy of formation is usually for about 298 K, and from the elements in their standard states. It includes zero-point motion and the heat that the compound and its elements take up from 0 K, which a calculated formation energy leaves out.", "A real order can be non-collinear, or repeat over a longer distance than any of the few arrangements that are calculated.", "An ordered moment that is measured by neutrons includes the orbital part, and in an antiferromagnet is lowered by zero-point fluctuations of the spins, while a calculated one is the spin within a sphere.", "Measured: density 6.07 g/cm³ (288 to 298 K).", "Measured: density 6.07 g/cm³ (spinel).", "Measured: formation enthalpy -891 kJ/mol.", "Measured: formation enthalpy -210 kcal/mol (spinel, 298 K).", "Measured: formation enthalpy -216.3 kcal/mol (spinel, 298 K).", "Measured: volume 9.43 Å³/atom (301 K, diffraction).", "Measured: volume 9.37 Å³/atom (diffraction)."], "structure": {"origin_choice": 2, "cell": {"a": 8.085}, "sites": [["Co", "8a", 0.125, 0.125, 0.125], ["Co", "16d", 0.5, 0.5, 0.5], ["O", "32e", 0.2639, 0.2639, 0.2639]], "relaxed_in": "r²SCAN+U (U = 2.3 eV on Co)", "before_relaxation": {"source": "a calculated one from the Materials Project", "space_group": "Imma", "cell": {"a": 6.001, "b": 6.117, "c": 7.995}, "sites": [["Co", "4a", 0, 0, 0], ["Co", "4c", 0.25, 0.25, 0.25], ["Co", "4e", 0, 0.25, 0.6302], ["O", "8h", 0, 0.017, 0.2353], ["O", "8i", 0.2303, 0.25, 0.0111]]}}, "notes_on_the_results": {"notes": ["DFT reaches this structure both by itself and after a learned potential has taken the relaxation's first steps. No distortion of lower symmetry was looked for, except any that an order of spins or orbitals brings, so the crystal may be unstable against one.", "The crystal's relaxation began in space group Imma with 14 atoms in the primitive cell, and ended within 0.03 Å of the higher symmetry of space group Fd-3m.", "Through its 4 O, Co1 shares corners with 12 Co (Co–O–Co 121°). Through its 6 O, Co2 shares edges with 6 Co, and corners with 6 Co (Co–O–Co 121°).", "The CoO in the mixture lies 4 meV per atom below its usual form, which is in space group Fm-3m (COD 1533087).", "No other structure of this formula was found to lie lower.", "The relaxed crystal is itself among the listed phases, one from the Materials Project, and the Materials Project or the COD lists a sample in its space group.", "Occupations of the d shells' natural orbitals, out of 1 for each spin, with U = 2.3 eV on Co: Co2, 0.99 × 3, 0.34, 0.32 in both spins; Co1, majority 0.99 × 5 and minority 0.98 × 2, 0.11 × 3.", "The electrons with a U may settle in several states, and this is the lowest that a search found in this cell."]}, "run_times": {"relaxation_and_ground_state": ["The learned potential PET-OMat, first guess at the structure, which DFT may not use (14 atoms): 16 s on 4 vCPUs (AMD EPYC).", "r²SCAN+U single point, 25 runs (spin-polarised): from 7 s (14 atoms, 4×4×4 k-mesh) to 4.6 min (14 atoms, 8×8×8 k-mesh) on 4 vCPUs (AMD EPYC), summing to 18 min.", "r²SCAN+U single point (28 atoms, 256 k-points, spin-polarised): 2.4 min on 16 vCPUs (AMD EPYC).", "r²SCAN+U search for the lowest filling of the orbitals, 4 runs (spin-polarised, light settings): from 1.9 min (28 atoms, 16 k-points) to 10 min (14 atoms, 16 k-points) on 4 vCPUs (AMD EPYC), summing to 25 min.", "r²SCAN+U single point, 2 runs (14 atoms, 4×4×4 k-mesh): 5 s (light settings) and 36 s (spin-polarised) on 4 vCPUs (AMD EPYC).", "r²SCAN+U relaxation, 3 runs (spin-polarised): from 25 s (14 atoms, 4×4×4 k-mesh, 8 steps) to 68 s (28 atoms, 32 k-points, 5 steps) on 16 vCPUs (AMD EPYC), summing to 2.3 min.", "r²SCAN+U relaxation, 2 runs (14 atoms, 48 k-points, spin-polarised): 50 s (6 steps) and 80 s (2 steps) on 4 vCPUs (AMD EPYC).", "r²SCAN+U single point with band energies, 3 runs (28 atoms, 256 k-points, spin-polarised): from 28 s (bands at 39 k-points) to 32 s (bands at 41 k-points) on 16 vCPUs (AMD EPYC), summing to 89 s.", "Together these used 4.8 vCPU-hours."]}}